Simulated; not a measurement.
{"formula": "Ba4Au3Ge20", "space_group": "Pm-3n", "property": "sound speeds, the Debye temperature, and rough estimates of the thermal conductivity", "method": {"name": "Christoffel's equation for sound, starting from the crystal as relaxed in r²SCAN", "program": "dft", "run_in": "r²SCAN", "by_quantity": ["Debye temperature, longitudinal speed of sound, transverse speed of sound: r²SCAN, from the elastic constants"], "in_general": "The elastic constants, from strained cells in the ground state's own method, give the speeds and the Debye temperature. Cahill's model gives the conductivity of a glass, and Slack's formula a rough one for the crystal, with no scattering calculated and the anharmonicity guessed from Poisson's ratio. In our test on 51 measured crystals, with r²SCAN's elastic constants, Slack's was typically off by a factor of 2.6, either way. The ground state's own program gives the stresses. Our own scripts fit the elastic constants to them, and apply the published formulas."}, "caution": "Some of these results are doubtful; see the notes after them.", "structure": {"cell": {"a": 10.838}, "sites": [["Ba", "2a", 0, 0, 0], ["Ba", "6c", 0.25, 0, 0.5], ["Au", "6d", 0.25, 0.5, 0], ["Ge", "16i", 0.1832, 0.1832, 0.1832], ["Ge", "24k", 0, 0.117, 0.3084]], "relaxed_in": "r²SCAN", "starting_structure": "a calculated one from the Materials Project"}, "values": {"longitudinal_sound_speed_of_a_polycrystal_in_km/s": 3.96, "shear_sound_speed_of_a_polycrystal_in_km/s": 2.12, "Debye_mean_of_the_sound_speeds_in_km/s": 2.36, "highest_sound_speed_in_any_direction_in_km/s": 4.07, "lowest_sound_speed_in_any_direction_in_km/s": 1.92, "acoustic_impedance_of_a_polycrystal_in_MRayl": 26.8, "Debye_temperature_from_the_elastic_constants_in_K": 245, "least_lattice_thermal_conductivity_at_300_K_by_Cahill's_model_in_W/(m_K)": 0.53, "lattice_thermal_conductivity_at_300_K_by_Slack's_formula_in_W/(m_K)": null}, "notes_on_the_results": {"notes": ["Sound, from the elastic constants by the DFT code's r²SCAN: in a polycrystal 3.96 km/s lengthwise and 2.12 in shear, from a bulk modulus of 65.9 GPa, a shear modulus of 30.3 GPa and a density of 6.76 g/cm³. Its acoustic impedance is 26.8 MRayl.", "The three waves' speeds in km/s are 3.83, 2.26 and 2.26 along a. Over all directions they range from 1.92 to 4.07.", "Debye temperature: 245 K, from a mean speed of 2.36 km/s, which is over the single crystal's directions and weights the slowest waves most.", "Cahill's model gives 0.53 W/(m K) at 300 K for the conductivity that its lattice would have as a glass, which is roughly the least that it could have.", "In r²SCAN it is a metal, whose electrons carry and scatter heat, so Slack's estimate is left out.", "A strain moves atoms by up to 0.08 Å, so a constant may depend on the strain's size."]}, "run_times": {"this_calculation": ["r²SCAN relaxation in a fixed cell for the elastic constants (54 atoms, 7×7×7 k-mesh, 8 steps): 16 min on 32 vCPUs (AMD EPYC).", "r²SCAN relaxation in a fixed cell for the elastic constants, 2 runs (54 atoms, 7×7×7 k-mesh): 3.5 min (2 steps) and 47 min (7 steps) on 16 vCPUs.", "r²SCAN single point for the elastic constants (54 atoms, 7×7×7 k-mesh): 71 s on 16 vCPUs (AMD EPYC).", "Together these used 22 vCPU-hours."]}}